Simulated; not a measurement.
{"title": "A matched pair for the selective deposition of Ru: RuO₄, with HexSH as the inhibitor, on Ru(0001) and on SiO₂", "precursor": "RuO₄ [ruthenium tetroxide]", "inhibitor": "HexSH [hexanethiol]", "co-reactant": "H₂ [hydrogen]", "series": ["Selective deposition: RuO₄ [ruthenium tetroxide], after each inhibitor, on two surfaces. The first is bare Ru(0001), and the second is amorphous SiO₂ with 4.1 OH per nm²"], "method": "Plane-wave PAW DFT, on periodic slabs. Learned potentials quenched any glass and proposed the poses and paths, and r²SCAN+rVV10 refined the lowest, so it gives the structures, bond lengths and charges. The other functionals' energies are single points on those structures, with hybrids only where the slab has a gap. A lower pose or path may exist, and only a few sorts of first reaction were searched. On a layer those were up to three sorts at what is left of the surface, and one attack on the inhibitor.", "known_errors": "Such calculations failed our test of whether they predict a measured selectivity. A kinetic rule, which we fixed beforehand, turned their energies into a call of growth on one surface, on the other, or with no selectivity. It was right for 22 of 50 published cases (44%), where always saying “no selectivity” is right for 25. Of the 25 selective cases it got 6 and had 3 backwards, and it called 9 of the other 25 selective. Where all the functionals agreed it was right for 19 of 38. On 24 further cases it got 11, as does that same guess. This tests the slabs, the energies and that rule together, and says nothing of any one energy's accuracy. The simpler comparisons of rates that are given here weren't tested themselves, and neither they nor the methods' agreement should be read as a forecast of whether or where a film grows. Each surface is one small, ideal patch, which is taken to stay as it is. A rate is that of the most reactive site that was found, however scarce, so a face with few such sites can seem as reactive as one with many. Steps, grain boundaries, dirt, later reactions, the precursor's decomposition in the gas and the growth of nuclei are left out, so a ratio of first steps' rates isn't a film's selectivity. This method's transition states missed our check against measurements: r²SCAN+rVV10 put 18 of 19, mostly of small molecules on silicon and metals, lower against the gas than experiments do, and was off by 0.38 eV on average (76% of their mean size, or 3.7 decades in a rate at 250 °C), and rev-vdW-DF2 by 0.30 eV (59%). A second check judged r²SCAN+rVV10's mean errors by pass marks that we fixed beforehand. Its measurements are mostly of small molecules, and its desorptions mostly of weakly bound ones, near 200 K. The 55 free-energy barriers to desorption from metals were 22% off, mostly too high, which passes, but is no better than guessing one value for all (rev-vdW-DF2 was 30% off, mostly too low, and misses). Without Au and Ag r²SCAN+rVV10's error is 32%, which would miss. The 31 on bare oxides and graphite were 18% off, which passes (rev-vdW-DF2 was 29% off, and misses). The 20 prefactors of desorption were 1.5 decades off, mostly too high, which only just passes, but is no better than guessing one value for all. The 16 free-energy barriers to a first reaction on metals were 26% off, mostly too low, which misses (rev-vdW-DF2 was 26% off, mostly too low, and misses). The 14 free-energy barriers to a layer's decomposition on metals were 51% off, mostly too high, which misses, and is no better than guessing one value for all (rev-vdW-DF2 was 50% off, and misses). The worst was four times too high, in a perfect layer that left its fragments no free site, and 3 more layers gave no value. The 10 chances that a precursor reacts at a collision were 4.2 decades off, too high in 8, which misses, and is no better than guessing one value for all (rev-vdW-DF2 was 4.0 decades off, too high in 8, and misses). About half of those references are our estimates from the dose that saturates a face, whereas the calculation is for its best site. The 12 chances that H₂ or CH₄ reacts at a collision with a metal were 1.6 decades off, too high in 12, which passes (rev-vdW-DF2 was 1.0 decades off, too high in 10, and passes). The 43 full layers' densities were 27% off, which misses. On metals the outcome was right for 42 of 43 molecules that react on heating, and 18 of 27 that leave whole, which misses. Another 5 of its slowest cases hadn't ended. No rate was checked for a precursor of Mo, Ru or Hf, on a native oxide, or for any precursor on a layer. The SiO₂ slab isn't in its lowest form. The values here count from the slab as it was prepared, unless they say otherwise.", "definitions": "Energies are electronic ones, in eV, with no zero-point term. A binding energy, a top and a reaction energy count from the surface and the molecule apart, and are negative where they lie lower. A reaction's top is its highest saddle, or what stands in for one, and its products may lie higher still. Its barrier is that top above the whole molecule's bound state, as it's given. No barrier was searched between that state and the gas or a path's start, so the desorption barrier is taken as the binding's size. A reaction's values are those of the site where its path was followed, and its product may lie lower at another. A table of the fastest reaction's rates takes each method's own fastest at each temperature. But on a layer each reaction's way in from the gas was followed too, and gives the top where it's the harder step. A layer's loss counts from the intact layer, with any co-reactant apart. It's that of one of the better-held molecules, so a weaker one may go sooner, and the last ones later. A method that has no value for it is given r²SCAN+rVV10's in the fates. Those and the uptakes are a freshly dosed layer's, before any co-reactant. A star marks what is bound to the surface, and ·H a molecule or ligand that has taken up a hydrogen.", "rates": {"about": "Rates are by transition-state theory, from each named method's energies on r²SCAN+rVV10's structures, with a value for each temperature. The spread is the range of the methods' logarithms. rev-vdW-DF2 and optB88-vdW are close kin, so their agreement shows little. Gases are ideal, with their translation, rigid rotation, symmetry number and spin. Calculated vibrations are r²SCAN+rVV10's harmonic ones, of the whole molecule and of the surface's light atoms that it engages. A small imaginary one counts as real, and any under 50 cm⁻¹ is raised to that. Vibrations from the clean face are r²SCAN+rVV10's harmonic ones for the same sort of state without the inhibitor, so they leave out any entropy that crowding takes. Estimated vibrations come from a rule of ours, which turns a gas's rigid motions into soft vibrations and is fitted to calculated ones, so their prefactors are only typical ones. On 919 calculated states, most of them outside that fit, it misses the free energy's thermal part by 12% on average (about 13-fold in a rate at 280 °C), and by far more with bulky ligands, so it's shifted to match a like calculated state where there is one. Every site is taken to cover 0.2 nm², to match the calculated one, to ignore its neighbours and to trap each molecule that strikes it while it's empty. Desorption follows from that by detailed balance. “At once” marks a constant over kT/h, about 10¹³ s⁻¹, where this theory fails and no spread is given. A reaction's rate is how fast an unreacted site is converted for good, if that were its only reaction. A product can fall back until its by-product leaves, or until a further step uses it up, which is assumed to take a second. Only the time that a site spends unreacted is counted, so a rate can exceed that step's. A reaction with no barrier, whose product lies below the bound molecule, is taken straight from the gas, with no wait as that molecule, so its rate is an upper limit. A layer's group that leaves as a molecule counts as lost only once it's in the gas. An H atom that splits off an arriving molecule on a metal is assumed not to return. The rate includes the wait for a molecule, so it can't exceed the collisions, and methods that all reach that limit may still differ on the barrier. Tunnelling, other conformers and a weakly bound molecule's free gliding are left out, so the spread isn't the whole error. These are single steps on an ideal face, and not rates of growth.", "celsius": [150, 250, 350], "pressures_Pa": {"precursor": 10, "inhibitor": 100, "co-reactant": 100}}, "surfaces": {"Ru(0001)": {"is": "bare Ru(0001)", "work_function_eV": {"r²SCAN+rVV10": 5.15}}, "SiO₂": {"is": "amorphous SiO₂ with 4.1 OH per nm²", "note": "This is one patch of 1.5 nm² of one glass, whose sites differ from each other and from other patches'. It has strained small rings, and hollows about 5 Å deep.", "slab's_band_edges_from_the_vacuum_eV": {"r²SCAN+rVV10": {"highest_filled": -8.15, "lowest_empty": -1.93}, "HSE06-D3(BJ)": {"highest_filled": -9.09, "lowest_empty": -1.75}}}}, "precursor_on_the_clean_surfaces": {"Ru(0001)": {"cell": "1.01 nm², 64 atoms before the gas, 3×3 k-points and 540 eV", "doubts": ["Some of these results are doubtful; see the notes after them."], "whole_molecule": {"held_by": "9 bonds between its O and the face's Ru and 1 bond between its Ru and the face's Ru", "shortest_distances_Å": {"its O to the face's Ru": 2.13, "its Ru to the face's Ru": 2.78}, "its_most_stretched_bond": "Ru–O, by 17%", "bader_charge_of_the_bound_molecule_e": -1.9, "binding_energy_eV": {"r²SCAN+rVV10": -4.76, "rev-vdW-DF2": -4.09, "optB88-vdW": -4.15, "spread": "0.67 eV (14%)"}, "vibrations": "calculated", "desorption": {"log10_prefactor_per_second_at_250_C": 16.8, "log10_rate_constant_per_second": {"r²SCAN+rVV10": [-39.2, -28.5, -21.2], "rev-vdW-DF2": [-31.1, -21.9, -15.7], "optB88-vdW": [-31.9, -22.5, -16.2], "spread": [8.1, 6.6, 5.5]}}}, "fastest_reaction_by_r²SCAN+rVV10_at_250_C": {"equation": "RuO₄ → RuO₃* + O*", "doubts": ["Some of these results are doubtful; see the notes after them."], "sort": "scission of its Ru–O bond", "lengths_at_its_top_Å": {"Ru–O, parting": 2.31}, "bader_charge_of_the_gas's_atoms_at_its_end_e": -2.4, "reaction_energy_eV": {"r²SCAN+rVV10": -5.64, "rev-vdW-DF2": -4.83, "optB88-vdW": -4.86, "spread": "0.81 eV (14%)"}, "vibrations": "calculated", "notes_on_the_results": {"doubts": ["One of its bonds parts where no saddle was located, so its saddle is that of another stage.", "Its reaction energy is that of a lower form of the product, to which no way was calculated."]}}, "notes_on_the_results": {"doubts": ["The search for poses also met a reacted state (RuO₄ → RuO₂* + O* + O*) at about -6.7 eV in r²SCAN+rVV10, below the bound molecule and every product on the surface that is given. No path to it is given, so the molecule may be held more firmly than these values and rates suggest.", "One of its paths starts from a minimum at about -5.3 eV in r²SCAN+rVV10, which lies below the bound molecule but wasn't counted as whole. A molecule that settles there is held more firmly, and may face higher barriers, than is given."]}}, "SiO₂": {"cell": "1.45 nm², 101 atoms before the gas, 1×1 k-points and 540 eV", "whole_molecule": {"held_by": "no bond or hydrogen bond, going by distances", "shortest_distances_Å": {"its Ru to the face's O": 3.24}, "bader_charge_of_the_bound_molecule_e": -0.02, "binding_energy_eV": {"r²SCAN+rVV10": -0.64, "rev-vdW-DF2": -0.49, "optB88-vdW": -0.7, "HSE06-D3(BJ)": -0.7, "ωB97M-V": -0.62, "spread": "0.21 eV (33%)"}, "vibrations": "calculated", "desorption": {"log10_prefactor_per_second_at_250_C": 15.2, "log10_rate_constant_per_second": {"r²SCAN+rVV10": [8.9, 10.1, 10.9], "rev-vdW-DF2": [10.6, 11.5, 12.1], "optB88-vdW": [8.2, 9.5, 10.4], "HSE06-D3(BJ)": [8.2, 9.6, 10.5], "ωB97M-V": [9.1, 10.3, 11.1], "spread": [2.4, 2.0, 1.7]}}}, "fastest_reaction_by_r²SCAN+rVV10_at_250_C": {"equation": "O–H* + RuO₄ → O–RuO₃(OH)*", "doubts": ["Some of these results are doubtful; see the notes after them."], "sort": "addition of the face's O–H to its oxo ligand", "lengths_at_its_top_Å": {"O–H, parting": 1.39, "H–O, forming": 1.07, "Ru–O, forming": 2.22}, "bader_charge_of_the_gas's_atoms_at_its_end_e": -0.1, "reaction_energy_eV": {"r²SCAN+rVV10": 0.51, "rev-vdW-DF2": 0.62, "optB88-vdW": 0.41, "HSE06-D3(BJ)": 0.64, "ωB97M-V": 0.67, "spread": "0.26 eV (51%)"}, "vibrations": "calculated", "log10_prefactor_per_second_at_250_C": 11.0, "notes_on_the_results": {"doubts": ["By r²SCAN+rVV10 at 250 °C its product mostly falls back, so its rate rests on the assumed further step, and would be higher if that is quicker."]}}}}, "inhibitor_on_the_clean_surfaces": {"Ru(0001)": {"cell": "1.01 nm², 64 atoms before the gas, 3×3 k-points and 510 eV", "whole_molecule": {"held_by": "2 bonds between its S and the face's Ru", "shortest_distances_Å": {"its S to the face's Ru": 2.3}, "bader_charge_of_the_bound_molecule_e": -0.03, "binding_energy_eV": {"r²SCAN+rVV10": -2.33, "rev-vdW-DF2": -1.97, "optB88-vdW": -1.95, "spread": "0.38 eV (16%)"}, "vibrations": "calculated", "desorption": {"log10_prefactor_per_second_at_250_C": 18.7, "log10_rate_constant_per_second": {"r²SCAN+rVV10": [-8.6, -3.4, 0.1], "rev-vdW-DF2": [-4.4, 0.0, 3.0], "optB88-vdW": [-4.2, 0.2, 3.2], "spread": [4.4, 3.6, 3.1]}}}, "fastest_reaction_by_r²SCAN+rVV10_at_250_C": {"equation": "HexSH → C₆H₁₃S* + H*", "doubts": ["Some of these results are doubtful; see the notes after them."], "sort": "a reaction in which its S–H bond parts", "bader_charge_of_the_gas's_atoms_at_its_end_e": -0.56, "vibrations": "calculated", "notes_on_the_results": {"doubts": ["No barrier was found on the path to its product, so its rate is an upper limit."]}}, "other_reactions": [{"equation": "HexSH → C₆H₁₃S* + H*, by S–H scission", "doubts": ["Some of these results are doubtful; see the notes after them."], "notes_on_the_results": {"doubts": ["Another proposed path, which might be lower, came to nothing in DFT."]}}, {"equation": "HexSH → C₆H₁₃S* + H*, by C–H scission", "doubts": ["Some of these results are doubtful; see the notes after them."], "notes_on_the_results": {"doubts": ["Another proposed path, which might be lower, came to nothing in DFT.", "Its reaction energy is that of a lower form of the product, to which no way was calculated."]}}]}, "SiO₂": {"cell": "1.45 nm², 101 atoms before the gas, 1×1 k-points and 540 eV", "whole_molecule": {"held_by": "2 hydrogen bonds between its S and the face's H", "shortest_distances_Å": {"its S to the face's H": 2.21}, "bader_charge_of_the_bound_molecule_e": 0.09, "binding_energy_eV": {"r²SCAN+rVV10": -1.04, "rev-vdW-DF2": -0.99, "optB88-vdW": -1.29, "HSE06-D3(BJ)": -1.16, "ωB97M-V": -1.05, "spread": "0.30 eV (29%)"}, "vibrations": "calculated", "desorption": {"log10_prefactor_per_second_at_250_C": 17.9, "log10_rate_constant_per_second": {"r²SCAN+rVV10": [6.9, 9.0, 10.4], "rev-vdW-DF2": [7.5, 9.6, 10.9], "optB88-vdW": [3.9, 6.6, 8.4], "HSE06-D3(BJ)": [5.4, 7.8, 9.4], "ωB97M-V": [6.8, 8.9, 10.4], "spread": [3.6, 3.0, 2.5]}}}, "fastest_reaction_by_r²SCAN+rVV10_at_250_C": {"equation": "OH* + HexSH → C₆H₁₃S* + H₂O", "sort": "condensation of its S–H with the face's O–H group", "lengths_at_its_top_Å": {"S–H, parting": 2.88, "Si–O, parting": 2.25, "H–O, forming": 0.98, "Si–S, forming": 2.16}, "reaction_energy_with_the_by_product_in_the_gas_eV": {"r²SCAN+rVV10": 0.34, "rev-vdW-DF2": 0.29, "optB88-vdW": 0.1, "HSE06-D3(BJ)": 0.15, "ωB97M-V": 0.29, "spread": "0.24 eV (71%)"}, "desorption_barrier_of_the_by_product_eV": {"r²SCAN+rVV10": 0.38, "rev-vdW-DF2": 0.35, "optB88-vdW": 0.39, "HSE06-D3(BJ)": 0.36, "ωB97M-V": 0.36, "spread": "0.04 eV (11%)"}, "vibrations": "calculated", "log10_prefactor_per_second_at_250_C": 12.3}, "other_reactions": [{"equation": "HexSH → C₆H₁₃S* + H*, by S–H scission, opening one of the face's Si–O bonds", "doubts": ["Some of these results are doubtful; see the notes after them."], "notes_on_the_results": {"doubts": ["At 250 °C its product mostly falls back.", "One of its bonds parts where no saddle was located, so its saddle is that of another stage.", "A path with a saddle 0.16 eV lower was passed over, for its poorer product or its other stages."]}}]}}, "inhibitor_layers": {"Ru(0001)": {"form": "a layer of C₆H₁₃S from HexSH, held by S–Ru bonds (HexSH → C₆H₁₃S* + ½ H₂)", "molecules_in_the_cell": 9, "molecules_per_nm2": 5.7, "height_Å": 10.6, "bonds_to_the_face": {"S–Ru": {"for_each_molecule": 2.9, "mean_Å": 2.37}}, "share_of_the_face_hidden_from_above": 0.99, "widest_opening_from_above_Å": 0.4, "widest_opening_with_one_missing_Å": 1.2, "energy_of_adding_the_first_eV": {"r²SCAN+rVV10": -3.2, "rev-vdW-DF2": -2.84, "optB88-vdW": -2.82, "spread": "0.38 eV (12%)"}, "loss_by_heat": {"equation": "C₆H₁₃S* → C₆H₁₃* + S*", "doubts": ["Some of these results are doubtful; see the notes after them."], "reaction_energy_eV": {"r²SCAN+rVV10": 0.09, "rev-vdW-DF2": 0.09, "optB88-vdW": 0.12, "spread": "0.03 eV"}, "vibrations": "calculated and estimated", "log10_rate_of_crossing_its_top_per_molecule_per_second": {"r²SCAN+rVV10": [4.2, 5.9, 7.1], "rev-vdW-DF2": [5.6, 7.0, 8.0], "optB88-vdW": [5.7, 7.2, 8.1], "spread": [1.5, 1.3, 1.0]}, "notes_on_the_results": {"doubts": ["By r²SCAN+rVV10 at 250 °C its product mostly falls back, so its rate of crossing is an upper limit on its decomposing by this path.", "In C₆H₁₃S* → C₆H₁₃* + S* nothing was followed to the gas. Its products were reached by no joined path, and may still lie far above their lowest places. So the molecule may decompose nearly as fast as it crosses that top.", "Its reaction energy is that of a lower form of the product, to which no way was calculated.", "The layer is crowded, in that its weakest molecule gains 0.8 eV less than a lone one in r²SCAN+rVV10. Any one molecule's loss can relieve that, so a fast loss may only thin the layer."]}}, "loss_by_H₂": {"equation": "C₆H₁₃S* + H₂ → HexSH + H*", "doubts": ["Some of these results are doubtful; see the notes after them."], "note": "In r²SCAN+rVV10 its top is crossed far faster than this, and the rate is set by the escape of what leaves.", "reaction_energy_with_the_by_product_adsorbed_eV": {"r²SCAN+rVV10": 0.8, "rev-vdW-DF2": 0.85, "optB88-vdW": 0.88, "spread": "0.08 eV (10%)"}, "reaction_energy_with_the_by_product_in_the_gas_eV": {"r²SCAN+rVV10": 2.2, "rev-vdW-DF2": 2.04, "optB88-vdW": 2.35, "spread": "0.31 eV (14%)"}, "the_same_with_the_product_settled_to_a_lower_form_which_the_rates_do_not_use_eV": {"r²SCAN+rVV10": 2.05, "rev-vdW-DF2": 1.91, "optB88-vdW": 2.22, "spread": "0.31 eV (15%)"}, "vibrations": "calculated", "notes_on_the_results": {"doubts": ["Another proposed path, which might be lower, came to nothing in DFT.", "A stretch of its way has no located saddle, and a higher one may lie there.", "This is of H₂'s binding. No bound state of the whole molecule was found.", "The layer is crowded, in that its weakest molecule gains 0.8 eV less than a lone one in r²SCAN+rVV10. Any one molecule's loss can relieve that, so a fast loss may only thin the layer."]}}}, "SiO₂": {"form": "a layer of C₆H₁₃S from HexSH, held by S–Si bonds, in place of some of the face's OH (HexSH + OH* → C₆H₁₃S* + H₂O)", "molecules_in_the_cell": 5, "molecules_per_nm2": 3.4, "height_Å": 5.7, "bonds_to_the_face": {"S–Si": {"for_each_molecule": 1.0, "mean_Å": 2.11}}, "share_of_the_face_hidden_from_above": 1.0, "widest_opening_from_above_Å": 0.2, "widest_opening_with_one_missing_Å": 3.3, "face's_protons_left_in_the_cell": {"O–H": 1}, "energy_of_adding_the_first_eV": {"r²SCAN+rVV10": -0.01, "rev-vdW-DF2": -0.03, "optB88-vdW": -0.29, "HSE06-D3(BJ)": -0.21, "ωB97M-V": -0.08, "spread": "0.28 eV"}, "notes_on_the_results": {"doubts": ["By r²SCAN+rVV10 this form wouldn't be taken up in 100 s at 100 Pa and then stay for a second, between 100 and 300 °C, so the layer may not form.", "At 200 °C, with the inhibitor at 100 Pa and what it gives off at 0.1 Pa, this layer's free energy is about 1.2 eV a cell above that of a layer of 1 molecule, by r²SCAN+rVV10 and a lone molecule's thermal terms. So it would fill only with more of the inhibitor, or less of that gas."]}}}, "precursor_on_a_full_layer": {"Ru(0001)": {"note": "These take the layer as given, though r²SCAN+rVV10 doesn't show it to stay at 150 or 250 or 350 °C.", "cell": "1.57 nm², with 280 atoms in the slab and its layer, 2×2 k-points and a cutoff of 540 eV", "doubts": ["Some of these results are doubtful; see the notes after them."], "whole_molecule": {"held_by": "the charge that it has traded with the surface, with no bond or hydrogen bond, going by distances", "shortest_distances_Å": {"its O to an inhibitor's H": 2.4}, "height_of_its_Ru_above_the_undisturbed_layer's_highest_heavy_atom_Å": 1.8, "bader_charge_of_the_bound_molecule_e": -0.49, "binding_energy_eV": {"r²SCAN+rVV10": -1.12, "rev-vdW-DF2": -0.94, "optB88-vdW": -1.11, "spread": "0.18 eV (16%)"}, "vibrations": "estimated", "desorption": {"log10_prefactor_per_second_at_250_C": 15.4, "log10_rate_constant_per_second": {"r²SCAN+rVV10": [3.4, 5.7, 7.2], "rev-vdW-DF2": [5.5, 7.4, 8.7], "optB88-vdW": [3.4, 5.8, 7.3], "spread": [2.1, 1.7, 1.5]}}}, "other_reactions": [{"doubts": ["Some of these results are doubtful; see the notes after them."], "r²SCAN+rVV10": {"reaction_energy_eV": -3.62}, "notes_on_the_results": {"doubts": ["Its top is a constrained structure, and no saddle.", "Its top is a structure with the whole precursor held where its way in between the inhibitors was hardest in the learned potential. That top, and so the barrier, are those of getting in between the inhibitors, and not of the change in bonds.", "The search moved inhibitors by up to 1.5 Å across the face, and the energies include that. No barrier to those moves was calculated, so the layer may block more than this shows.", "Other bonds changed too, or an inhibitor was pushed up, and the energies include that."]}}], "notes_on_the_results": {"doubts": ["The bound precursor is partly or wholly an ion, with no bond to the face or the layer. Such ions repel, so this binding holds only for about one to a cell, and doesn't show that they would fill the sites. No hybrid checked that transfer of charge, which semilocal functionals tend to overstate."]}}, "SiO₂": "It wasn't calculated, since this layer isn't shown to stay at any of these temperatures, by any of the methods."}, "precursor_on_a_layer_with_one_molecule_missing": {"Ru(0001)": {"note": "These take the layer as given, though r²SCAN+rVV10 doesn't show it to stay at 150 or 250 or 350 °C.", "cell": "1.57 nm², with 260 atoms in the slab and its layer, 2×2 k-points and a cutoff of 540 eV", "not_searched": ["No further reaction was searched, since in the learned potential the precursor reacts freely with the face itself."], "whole_molecule": {"held_by": "bonding of its O to the face's Ru and bonding of its Ru to the face's Ru", "shortest_distances_Å": {"its O to the face's Ru": 1.96}, "height_of_its_Ru_above_the_undisturbed_layer's_highest_heavy_atom_Å": -6.9, "bader_charge_of_the_bound_molecule_e": -1.76, "binding_energy_eV": {"r²SCAN+rVV10": -4.23, "rev-vdW-DF2": -3.62, "optB88-vdW": -3.74, "spread": "0.61 eV (14%)"}, "vibrations": "estimated", "desorption": {"log10_prefactor_per_second_at_250_C": 17.7, "log10_rate_constant_per_second": {"r²SCAN+rVV10": [-32.5, -22.9, -16.4], "rev-vdW-DF2": [-25.2, -17.0, -11.5], "optB88-vdW": [-26.6, -18.1, -12.4], "spread": [7.3, 5.9, 4.9]}}}, "fastest_reaction_by_r²SCAN+rVV10_at_250_C": {"equation": "RuO₄ → its products* (Ru–O parted)", "doubts": ["Some of these results are doubtful; see the notes after them."], "sort": "the reaction of a pose as DFT relaxed it", "reaction_energy_eV": {"r²SCAN+rVV10": -5.0, "rev-vdW-DF2": -4.28, "optB88-vdW": -4.32, "spread": "0.72 eV (14%)"}, "vibrations": "estimated", "notes_on_the_results": {"doubts": ["No barrier was found on the path to its product, so its rate is an upper limit.", "That nothing hinders its way from the gas is the learned potential's finding alone."]}}, "other_reactions": [{"equation": "RuO₄ → RuO₃* + O*", "doubts": ["Some of these results are doubtful; see the notes after them."], "r²SCAN+rVV10": {"reaction_energy_eV": -4.53}, "notes_on_the_results": {"doubts": ["At 250 °C its product mostly falls back.", "Its saddle wasn't followed down to the reactants and the products."]}}]}, "SiO₂": "It wasn't calculated, since this layer isn't shown to stay at any of these temperatures, by any of the methods."}, "comparison": {"about": "These are calculated steps on ideal slabs, and no forecast of whether or where a film grows, even where the methods agree. A rule that we built on such steps called 22 of 50 published cases of selective deposition rightly (44%), where always saying “no selectivity” gets 25. What follows comes from the same states as the rates above. The precursor's uptake is how often an empty site gains it for at least a second. Where the bound molecule stays that long, every collision is assumed to count, less any that a calculated saddle before that state turns back. Otherwise it's the collisions times the chance of its likeliest reaction that leaves its central atom there. It has a range where a product can fall back or carry that atom off, or where the whole molecule, if it ignored its neighbours, would fill most sites but leaves within a second, as the further step that uses that state up takes a second or no time. Where r²SCAN+rVV10 has a by-product leave within that second, its calculated exit is the further step, and gives no range. By our own criterion the inhibitor stays where a lone molecule takes the layer's form within 100 s at 100 Pa, and then can't return to the gas within a second. A form that loses an H to a metal, or an acidic one to a bare metallic nitride's N or a metal's adsorbed O (whose hop to the metal is assumed), stays instead unless it's over 0.2 eV uphill in free energy, with that H adsorbed or gone as H₂ at 0.1 Pa, and always where we lack the H's energy. The layer is then taken to be complete, unless heat removes one of its molecules, or takes one over the top of a scission on a metal (other than a β hydrogen's), within a second, which may only thin it, and the precursor then has no rate. Nor has it where a form that wouldn't last crosses such a top, or loses one of two fragments other than H, sooner than it returns to the gas. Otherwise, where no form stays the surface is taken to be clean, though a few molecules may still break there, and where only another form does, whose layer wasn't calculated, the precursor has no rate. A layer is full by our own cut-off on what a further molecule gains, and a missing molecule's site is as it was before the inhibitor came. Further bonds, cross-links and reactions of a molecule's leftover ligands are left out, and only a few sorts of loss were searched. A form that has given off a by-product is assumed not to return, though on a hydroxylated oxide it might, by taking a neighbouring OH's proton.", "the_inhibitor's_fate": {"Ru(0001)": {"r²SCAN+rVV10": ["thins or decomposes", "thins or decomposes", "thins or decomposes"], "rev-vdW-DF2": ["thins or decomposes", "thins or decomposes", "thins or decomposes"], "optB88-vdW": ["thins or decomposes", "thins or decomposes", "thins or decomposes"]}, "SiO₂": {"r²SCAN+rVV10": ["reacts too slowly to stay", "reacts too slowly to stay", "reacts too slowly to stay"], "rev-vdW-DF2": ["reacts too slowly to stay", "reacts too slowly to stay", "reacts too slowly to stay"], "optB88-vdW": ["reacts too slowly to stay", "reacts too slowly to stay", "reacts too slowly to stay"], "HSE06-D3(BJ)": ["reacts too slowly to stay", "reacts too slowly to stay", "reacts too slowly to stay"], "ωB97M-V": ["reacts too slowly to stay", "reacts too slowly to stay", "reacts too slowly to stay"]}}, "log10_of_the_precursor's_uptake_on_Ru(0001)_over_that_on_SiO₂": {"without the inhibitor": {"r²SCAN+rVV10": ["11.3 to 23.4", "10.0 to 22.0", "9.1 to 21.1"], "rev-vdW-DF2": ["12.2 to 24.7", "10.7 to 23.1", "9.6 to 21.9"], "optB88-vdW": ["10.1 to 22.2", "9.0 to 21.1", "8.2 to 20.3"], "spread": [2.5, 2.0, 1.6]}}, "at_250_C": {"the inhibitor": "By r²SCAN+rVV10, on Ru(0001) the inhibitor thins or decomposes, and on SiO₂ it reacts too slowly to stay. On Ru(0001) heat breaks up a better-held molecule of the layer in very roughly 10^-6 s (C₆H₁₃S* → C₆H₁₃* + S*, +0.1 eV), though its fragments may rejoin. What that leaves can differ from the calculated gap.", "without the inhibitor": "By r²SCAN+rVV10, on Ru(0001) the precursor binds by 4.8 eV and stays, and is assumed to be taken up at every collision, which is an upper limit, as any barrier on its way in is left out. On SiO₂ the precursor is taken up by reacting (O–H* + RuO₄ → O–RuO₃(OH)*), at under 10^-10 s⁻¹, or at about 10^-6 s⁻¹ if that product, which can fall back, is used up at once. Its calculated uptake is at least tenfold faster on Ru(0001) by all 3 methods."}}, "run_times": {"about": "Measured hours of all the calculations that this pair draws on, most of which other records share. A card is a GPU.", "programs": ["dft", "dft", "PET-MAD-S 1.6.0", "dft-python", "simple-dftd3 1.7"], "r²SCAN+rVV10": {"core_hours": 1955.1}, "rev-vdW-DF2": {"core_hours": 259.5}, "optB88-vdW": {"core_hours": 342.06}, "HSE06-D3(BJ)": {"core_hours": 0.11, "card_hours": 0.11}, "ωB97M-V": {"core_hours": 0.27, "card_hours": 0.23}, "searches, and other runs": {"core_hours": 776.96, "card_hours": 0.23}}}